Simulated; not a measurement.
{"formula": "Sr2UNpS6", "space_group": "P2_1/c", "property": "refractive index and optical absorption", "method": {"name": "r²SCAN+rVV10 by independent particles, moved to HSE06's gap, without excitons, local fields, phonons or spin–orbit coupling", "program": "dft", "known_error": "We have no test on magnets, and in our tests on 54 other crystals with direct gaps over 1.2 eV, it missed the refractive index measured below the gap by 3% on average."}, "notes": ["Spin–orbit coupling, which is left out, splits a partly filled f shell, and may change the gap and this spectrum markedly.", "The onsets share the error of HSE06's gap. We have no test on such magnets, and in our tests on four magnetic dioxides of actinides HSE06 missed the measured gap by 0.3 eV on average.", "The remaining notes are on the crystal's structure and ground state.", "A partly filled 5f shell has several states in r²SCAN, and a calculation can end in one that is up to 0.1 eV per atom above the lowest, with another gap and another ranking of the magnetic orders.", "The ground state's moments on uranium and neptunium are the spins alone, without the orbital moments that spin–orbit coupling brings. The real moments on uranium and neptunium, and their order, may be quite different, or they may vanish.", "r²SCAN puts the filled 5f levels of uranium and neptunium too high and the empty ones too low, so the real gap may be much wider than r²SCAN's.", "r²SCAN+rVV10 can choose the wrong magnetic order, or give one to a crystal that really has none."], "structure": {"cell": {"a": 6.912, "b": 7.464, "c": 12.26, "beta": 124.25}, "sites": [["Sr", "4e", 0.2216, 0.0819, 0.7493], ["U", "2a", 0, 0, 0], ["Np", "2d", 0.5, 0, 0.5], ["S", "4e", 0.1259, 0.1927, 0.4389], ["S", "4e", 0.2516, 0.6934, 0.4381], ["S", "4e", 0.3689, 0.0404, 0.25]], "relaxed_in": "r²SCAN+rVV10", "starting_structure": "a calculated one from the Alexandria database"}, "values": {"refractive_index_at_long_wavelengths": 2.43, "electronic_permittivity": 5.89, "refractive_index_at_589_nm": 2.92, "refractive_index_at_589_nm_by_polarisation": {"perpendicular to the ab plane": 2.79, "along a": 2.95, "along b": 3.0}, "birefringence_at_long_wavelengths": 0.061, "birefringence_at_589_nm": 0.217, "abbe_number": null, "onset_of_direct_absorption_at_1_per_μm_eV": 2.12, "onset_above_band_gap_eV": 0.09, "onset_of_direct_absorption_at_10_per_μm_eV": 2.24, "direct_absorption_at_589_nm_per_μm": 0.78, "efficiency_of_an_ideal_solar_cell_0.5_μm_thick_by_direct_absorption_percent": 19.7}, "ground_state": {"method": "r²SCAN+rVV10", "program": "dft", "energy_above_hull_meV_per_atom": 39, "magnetic_order": "ferromagnetic"}, "notes_on_the_results": {"notes": ["Every transition is moved up by 1.60 eV, which makes the least direct gap 2.02 eV, as in HSE06. That is also its band gap.", "The transition across r²SCAN+rVV10's least direct gap, at Γ, is forbidden or nearly so: its Kane energy 2|p|²/m is under 0.01 eV. The first transition at that point whose mean Kane energy is 1 eV or more lies 2.31 eV higher.", "The polarisations' onsets lie close together: their spread, from where one reaches 1 per μm to where all do, is 0.05 eV.", "Up to 9 eV, the mean ε₂, smoothed by 0.1 eV, has peaks of 4.2 at 2.4 eV, 2.7 at 3.9 eV and 6.7 at 6.5 eV.", "Light of 589 nm lies above the direct gap, so the index there is the real part of a complex one, which we haven't tested and which can change fast with the wavelength. The mean index doesn't rise from 656 nm to 486, where it is 2.68 and 2.10, so it has no Abbe number.", "Sunlight (AM1.5G) offers 14.1 mA/cm² above the band gap of 2.02 eV, of which a film 500 nm thick on a mirror, with no reflection at its front, absorbs 12.4. With only the radiative loss of a perfect absorber with that gap, a film's efficiency would be 19.7%. That is as uncertain as the absorption near the edge.", "The shift exceeds the gap that it corrects, so the strength of the absorption near the edge is uncertain. Where that absorption is strong, the index is uncertain too, even at long wavelengths. In a magnet one shift for all transitions is crude, and those within an ion's own shell, which colour many such crystals, are missing. With uranium and Np, spin–orbit coupling could lower the edge by anything from almost nothing to about 1.2 eV, and no value from this spectrum is corrected for that. If p, d or f levels of uranium and Np form a band edge, spin–orbit coupling mixes them, which can brighten a weak or forbidden transition, though not one that parity forbids. r²SCAN+rVV10 misplaces the f levels of uranium and Np, so the transitions from or to them are unreliable."]}, "run_times": {"this_property": ["HSE06 single point with band energies (20 atoms, 18 k-points, bands at 6 k-points, spin-polarised): 32 min on 16 vCPUs (Intel Xeon).", "HSE06 single point with band energies (20 atoms, 18 k-points, bands at 6 k-points, spin-polarised): 22 min on 32 vCPUs (Intel Xeon).", "PBEsol+U single point, with its SCF unconverged (20 atoms, 6 k-points, spin-polarised): 2.0 min on 4 vCPUs (Intel Xeon).", "PBEsol+U single point, 2 runs (20 atoms, 6 k-points, spin-polarised): 3.0 to 9.3 min each on 4 vCPUs (Intel Xeon).", "PBEsol+U search for the lowest filling of the orbitals (20 atoms, 6 k-points, spin-polarised, light settings): 10 min on 4 vCPUs (Intel Xeon).", "r²SCAN+rVV10 single point with independent-particle optics, with its SCF unconverged, 2 runs (20 atoms, 72 k-points, 163 empty bands, spin-polarised): 6.1 to 22 min each on 16 vCPUs (Intel Xeon).", "r²SCAN+rVV10 single point with independent-particle optics (20 atoms, 72 k-points, 163 empty bands, k·p interpolation between the k-points, spin-polarised): 27 min on 32 vCPUs (Intel Xeon).", "r²SCAN+rVV10 single point with independent-particle optics (20 atoms, 72 k-points, 1 k-point for the optics, 94 empty bands, spin-polarised): 12 min on 16 vCPUs (Intel Xeon).", "Together these used 47 vCPU-hours."]}}